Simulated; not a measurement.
{"formula": "NbV2O6", "space_group": "P1", "property": "electronic permittivity and Born charges", "method": {"name": "HSE06 perturbation theory, with the ions held, on the structure from r²SCAN+U (U = 1 eV on V), in its magnetic order", "program": "dft", "known_error": "In our tests of HSE06 on 15 magnetic insulators, beside four in which it gave no value or didn't finish, the electronic permittivity was typically 6% from the measured one, and no crystal's mean error was much over 10%, except in two compounds of Eu, whose values were 20 and 51% too high."}, "notes": ["The indices and the reflectance, at normal incidence, hold well below the gap and above the vibrations, and the polarisability is by Clausius and Mossotti's relation. A single permittivity is a mean over directions, and the single index and the reflectance follow from the mean electronic permittivity. The principal indices are listed lowest first, and the birefringence is their spread.", "Tensors have x along a and y in the plane of a and b, and a Born tensor is that of the atom at its site's listed position, with a row for each direction of the field. An element's sites are numbered in the structure's order.", "The structure's stability wasn't tested in HSE06.", "The remaining notes are on the crystal's structure and ground state.", "In our tests on oxides, the gap in r²SCAN with a U missed measured ones by 0.5 eV on average, and was about as often too wide as too narrow.", "r²SCAN+U can choose the wrong magnetic order, or give one to a crystal that really has none."], "caution": "Some of these results are doubtful; see the notes after them.", "structure": {"cell": {"a": 3.711, "b": 5.093, "c": 6.162, "alpha": 67.98, "beta": 78.98, "gamma": 73.45}, "sites": [["Nb", "1a", 0, 0, 0], ["V", "1a", 0.3406, 0.2133, 0.3736], ["V", "1a", 0.9688, 0.6927, 0.5639], ["O", "1a", 0.1274, 0.277, 0.6838], ["O", "1a", 0.1777, 0.6304, 0.2644], ["O", "1a", 0.4741, 0.1386, 0.0553], ["O", "1a", 0.4928, 0.7565, 0.5475], ["O", "1a", 0.892, 0.1128, 0.3434], ["O", "1a", 0.9295, 0.7655, 0.857]], "relaxed_in": "r²SCAN+U (U = 1 eV on V)", "starting_structure": "a calculated one from the Alexandria database"}, "values": {"electronic_permittivity": 5.35, "refractive_index": 2.31, "principal_refractive_indices": [2.234, 2.316, 2.383], "birefringence": 0.148, "reflectance_below_the_gap": 0.157, "electronic_polarisability_Å3_per_formula_unit": 14.6, "electronic_permittivity_tensor": [[5.47, -0.24, 0.21], [-0.24, 5.23, 0.07], [0.21, 0.07, 5.34]], "born_charges_e": [{"site": "Nb", "mean": 6.27, "tensor": [[6.04, 0.54, 0.45], [0.5, 5.29, -0.92], [0.59, 0.08, 7.48]]}, {"site": "V1", "mean": 3.69, "tensor": [[3.89, -0.75, -0.16], [-0.18, 4.15, 0.24], [-0.13, 0.12, 3.02]]}, {"site": "V2", "mean": 5.28, "tensor": [[6.33, -0.02, 0.33], [-0.86, 4.96, 0.61], [0.31, -0.09, 4.54]]}, {"site": "O1", "mean": -2.66, "tensor": [[-1.18, -0.04, 0.47], [-0.2, -3.07, 1.41], [0.61, 1.01, -3.73]]}, {"site": "O2", "mean": -2.65, "tensor": [[-1.15, 0.52, -0.35], [0.47, -3.24, 0.58], [-0.33, 1.2, -3.57]]}, {"site": "O3", "mean": -2.36, "tensor": [[-3.91, 0.42, 0.28], [0.55, -1.43, -0.48], [0.28, -0.65, -1.74]]}, {"site": "O4", "mean": -2.57, "tensor": [[-5.0, 0.39, -0.22], [0.74, -1.57, 0.14], [-0.22, 0.31, -1.15]]}, {"site": "O5", "mean": -2.52, "tensor": [[-3.53, -0.11, -0.1], [-0.02, -2.1, -0.12], [-0.12, 0.07, -1.95]]}, {"site": "O6", "mean": -2.46, "tensor": [[-1.48, -0.95, -0.7], [-0.99, -3.0, -1.48], [-0.99, -2.04, -2.9]]}]}, "ground_state": {"method": "r²SCAN+U", "program": "dft", "energy_above_hull_meV_per_atom": 69, "magnetic_order": "antiferromagnetic"}, "notes_on_the_results": {"notes": ["Where the gap without exact exchange is narrow or closed, as it is here, HSE06's electronic permittivity can be far off."]}, "run_times": {"this_property": ["HSE06 single point (18 atoms, 45 k-points, spin-polarised): 7.5 min on 16 vCPUs (AMD EPYC).", "HSE06 DFPT permittivity and Born charges with their ground state (18 atoms, 45 k-points, 96-point k-mesh for the field's response in a reduced basis, 12-point k-mesh for the exact exchange in that response, spin-polarised): 97 min on 32 vCPUs (AMD EPYC).", "Together these used 54 vCPU-hours."]}}